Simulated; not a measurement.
{"formula": "Ba3Nb2O2(PO4)4", "space_group": "P-1", "property": "point defect", "of": {"defect": "O vacancy", "site": ["O", "2i", 0.0462, 0.1871, 0.2169]}, "method": {"name": "r²SCAN supercell at one k-point, searched from several starting structures in PBEsol, corrected for its size, and set against HSE06's band edges", "program": "VASP 6.6.1, with our DFT code for the band edges and the permittivity, and pydefect 0.10.1 for the correction", "known_error": "Seven anion vacancies' levels were 0.6 eV from measured ones on average; formation energies were 0.5 eV off for Schottky and Frenkel pairs, nearly all in halides, and a like calculation of neutral oxygen vacancies was 0.8 eV off."}, "notes": ["The remaining notes are on the crystal's structure and ground state.", "In a wide-gap oxide of Ti, V, Nb, Ta, Mo or W, the gap in r²SCAN is typically 0 to 15% below the measured edge of absorption, by our tests."], "caution": "Some of these results are doubtful; see the notes after them.", "structure": {"cell": {"a": 4.943, "b": 8.986, "c": 9.564, "alpha": 87.42, "beta": 79.97, "gamma": 78.92}, "sites": [["Ba", "1a", 0, 0, 0], ["Ba", "2i", 0.5056, 0.7706, 0.4067], ["Nb", "2i", 0.2339, 0.6162, 0.7714], ["P", "2i", 0.2034, 0.6306, 0.1396], ["P", "2i", 0.3188, 0.1232, 0.2793], ["O", "2i", 0.034, 0.7525, 0.2406], ["O", "2i", 0.0462, 0.1871, 0.2169], ["O", "2i", 0.0652, 0.4902, 0.1396], ["O", "2i", 0.249, 0.0676, 0.4304], ["O", "2i", 0.232, 0.5691, 0.5956], ["O", "2i", 0.2558, 0.6919, 0.9878], ["O", "2i", 0.4677, 0.2608, 0.2865], ["O", "2i", 0.4881, 0.5718, 0.1913], ["O", "2i", 0.4935, 0.0011, 0.1797]], "relaxed_in": "r²SCAN", "starting_structure": "a measured one from the Crystallography Open Database"}, "values": {"host_band_gap_eV": 4.89, "stable_charges": [2, 1, 0, -1], "further_charges_may_be_stable": true, "transition_levels": [{"charges": "+2/+1", "above_valence_band_eV": 3.0, "below_conduction_band_eV": 1.9}, {"charges": "+1/0", "above_valence_band_eV": 3.71, "below_conduction_band_eV": 1.18}, {"charges": "0/-1", "above_valence_band_eV": 4.12, "below_conduction_band_eV": 0.77}], "formation_energy_with_fermi_level_at_valence_band_top_eV": {"+2": -5.23, "+1": -2.23, "0": 1.48, "-1": 5.6}, "formation_energy_with_fermi_level_in_mid_gap_eV": -0.34, "growth_for_these_energies": {"favours_the_defect": "most", "chemical_potentials_from_elements_at_0_K_eV": {"O": -3.35}, "in_equilibrium_with": ["solid Ba₂P₂O₇ from the Materials Project", "solid NbP from the Materials Project", "solid BaNb₂O₆ from the Materials Project"]}, "opposite_growth": {"chemical_potentials_from_elements_at_0_K_eV": {"O": -1.1}, "in_equilibrium_with": ["O₂ gas at 1000 K and 1 bar"], "adds_to_formation_energy_eV": 2.25}, "unpaired_electrons": {"+2": 0, "+1": 1, "0": 0, "-1": 1}, "capture_of_a_carrier": {"charge_before": 1, "captures": "hole", "zero_phonon_line_eV": 3.0, "relaxation_energy_eV": 1.26, "mean_phonon_energy_meV": 85, "huang_rhys_factor": null, "classical_barrier_to_nonradiative_capture_eV": 0.6, "emission_peak_if_radiative_eV": 1.73, "emission_width_at_300_K_eV": 0.8}}, "ground_state": {"method": "r²SCAN", "program": "our DFT code", "energy_above_hull_meV_per_atom": 0, "magnetic_order": "none"}, "notes_on_the_results": {"notes": ["Charges from +2 to −2 were calculated, in a supercell of 81 atoms whose images lie 11.1 Å apart. There, at one mean-value k-point, away from Γ, VASP relaxed eleven defect structures with PBEsol, and then, with r²SCAN, the best at each charge that the defect held. A relaxation stops, often at its first step in the second functional, once it is predicted to gain under 4 meV more in the first or 8 meV in the second, and that gain is counted. One that runs out of steps may have up to 50 meV left. The size correction (after Kumagai and Oba) uses a static permittivity of 8.2 to 12.4 by axis. Of two sites it is on the one that is lowest at a charge of +2, by 2.43 eV in PBEsol. Its other charges were started only there, and on another site its levels may differ. Of the nine sites that O has, only three were calculated.", "Aligned by the mean electrostatic potential, HSE06's valence-band top lies 0.80 eV below r²SCAN's, and its conduction-band bottom 0.44 eV above r²SCAN's, whose gap is 3.66 eV with the supercell's settings. Unless it is said below, a deep level stays put while those edges move, so its depth changes by that edge's shift.", "It isn't clear whether one of its orbitals shifts with a band edge from r²SCAN to HSE06, which leaves its level (−1/−2) unsettled.", "At a charge of +2, one O atom nearby moves 2.3 Å, into the empty site (so that the vacancy is then on that atom's site), and then has 1 P at 1.55 Å and 1 Nb at 2.17 Å. At a charge of +1, with one unpaired electron and 91% of the atoms' spin on one Nb, one O atom nearby moves 2.3 Å, into the empty site (so that the vacancy is then on that atom's site), and then has 1 P at 1.56 Å and 1 Nb at 2.15 Å, while one other O atom moves 1.2 Å towards the site. At a charge of 0, its nearest P (at first 1.57 Å away) moves about 0.5 Å inwards. At a charge of −1, with one unpaired electron and 82% of the atoms' spin on one Nb, its nearest P (at first 1.57 Å away) moves about 0.45 Å inwards. At a charge of −2, its nearest P (at first 1.57 Å away) moves about 0.45 Å inwards.", "At a charge of +1 the defect can capture a hole from the valence-band top, which frees 3.00 eV. The atoms then move, by 4.3 amu^½ Å in mass-weighted distance, and give 1.26 eV to phonons, so the emission peaks at 1.73 eV. Of that relaxation, 0.41 eV is the correction for the cell's size, mostly for the ions' polarisation beyond it. The motion and its forces are only those within the cell. By the forces that set off that motion, the phonons' mean energy is 85 meV, and so the Huang–Rhys factor is 15. That makes the band 0.77 eV wide at half its height in the cold, and 0.80 eV at 300 K. The two states' parabolas cross 0.60 eV up, which is the classical barrier to capture without light. Any error in HSE06's gap passes into these energies. Stiff modes rule the phonons' mean energy, and far softer ones the atoms' motion, so that Huang–Rhys factor can't be trusted. The hole is taken from its band's edge, though by this method it first traps itself in this crystal, by 1.08 eV, which would lower the zero-phonon line by as much. In our tests in GaN, this method's emission peaks were 0.15 to 0.9 eV too low.", "It didn't settle on every site, so a lower one may have been missed.", "The energy at a charge of −2 turns on whether one of its orbitals shifts with a band edge from r²SCAN to HSE06, so neither that nor its levels are settled. Whether a charge more negative than −1 is stable isn't known, since that turns on an energy that this method can't give.", "These numbers aren't settled, and are only for information. With the Fermi level at the valence-band top, the formation energy came out at 10.44 eV at a charge of −2. Counted from the valence-band top, the runs put the level (−1/−2) at 4.84 eV.", "O₂ is taken as no richer than at 1000 K and 1 bar, and all else is at 0 K. With the Fermi level less than 2.62 eV above the valence-band top its energy is below zero, so it would form until it had pushed the Fermi level back.", "By this method, the last electron at a charge of −1 is bound hardly more deeply, if at all, than one that traps itself in the perfect crystal, which gains 0.99 eV with its self-interaction avoided. So it may belong or pass to the host, and that charge may not be stable. At a charge of +2 and +1 the vacancy has moved from the site that is named to a neighbouring one, which may be of another kind. Only the nearest neighbours are listed, so longer bonds may be left out. In such a compound of Nb, HSE06's gap may be too wide as well as too narrow, and the levels' depths err with it. The edges' error also passes into the formation energies of charged states, and of those with a shallow or localised carrier."]}, "run_times": {"this_property": ["Our DFT code, r²SCAN single point (27 atoms, 24 k-points): 17 s on 4 vCPUs (AMD EPYC).", "Our DFT code, HSE06 single point with band energies (27 atoms, 16 k-points, bands at 1 k-point): 2.6 min on 16 vCPUs (AMD EPYC).", "Our DFT code, r²SCAN single point with band energies (27 atoms, 54 k-points, bands at 4 k-points): 11 s on 16 vCPUs (AMD EPYC).", "Our DFT code, r²SCAN DFPT Γ-point phonons, permittivity and Born charges with their ground state (27 atoms, 24 k-points, further k-points of its own for the field's response): 68 s on 16 vCPUs (AMD EPYC).", "pydefect, finite-size charge corrections, 15 runs: 2 to 3 s each on 4 vCPUs, summing to 33 s.", "Its runs, timed or not, include those on the perfect crystal, and any on an element, but not those behind its hull of competing phases."]}}